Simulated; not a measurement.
{"formula": "SrPaUS6", "space_group": "P-31c", "property": "Bader charges", "method": {"name": "r²SCAN+rVV10, with Bader's analysis of the density", "program": "our DFT code", "known_error": "In our tests on over 100 crystals, our DFT code's and VASP's mean charges of an element differed by 0.01 e in the median, and by about 0.3 e at most, in perchlorates, where our DFT code's match a calculation with all the electrons."}, "notes": ["A Bader charge is not an oxidation state: in a salt it's usually smaller, and in an alloy it also counts how the atoms share the space.", "Our own script averages the atoms' charges, and gives any maximum of the density on a bond between two like atoms of a non-metal or metalloid to those atoms.", "The values leave out spin–orbit coupling.", "The remaining notes are on the crystal's structure and ground state.", "Few compounds of Pa have been made, so a missing competing phase is likelier than usual.", "A partly filled 5f shell has several states in r²SCAN, and a calculation can end in one that is up to 0.1 eV per atom above the lowest, with another gap and another ranking of the magnetic orders.", "The ground state's moments on uranium are the spins alone, without the orbital moments that spin–orbit coupling brings. The real moments on uranium, and their order, may be quite different, or they may vanish.", "r²SCAN puts the filled 5f levels of uranium too high and the empty ones too low, so the real gap may be much wider than r²SCAN's.", "With spin–orbit coupling a gap in r²SCAN+rVV10 is usually too narrow, so it needn't be nearer the real one than the gap without.", "r²SCAN+rVV10 can choose the wrong magnetic order, or give one to a crystal that really has none."], "caution": "The crystal's structure or ground state is in some doubt; see the notes after the results.", "values": {"mean_charges_e": {"Sr": 1.61, "Pa": 2.37, "U": 2.2, "S": -1.03}, "mean_basin_volumes_Å3": {"Sr": 20.2, "Pa": 18.8, "U": 18.4, "S": 32.6}}, "structure": {"cell": {"a": 6.921, "c": 12.209}, "sites": [["Sr", "2b", 0, 0, 0], ["Pa", "2c", "1/3", "2/3", 0.25], ["U", "2d", "2/3", "1/3", 0.25], ["S", "12i", 0.0028, 0.3704, 0.6319]], "relaxed_in": "r²SCAN+rVV10", "starting_structure": "a calculated one from the Alexandria database"}, "ground_state": {"method": "r²SCAN+rVV10", "program": "our DFT code", "energy_above_hull_meV_per_atom": 45, "magnetic_order": "ferromagnetic", "kind_of_order_is_decided_in_this_method": false}, "notes_on_the_results": {"notes": ["The remaining notes are on the crystal's structure and ground state.", "The magnetic order is undecided, since the lowest states are too close to rank with confidence."]}, "run_times": {"this_property": ["Our DFT code, r²SCAN+rVV10 single point with Bader charges (18 atoms, 75 k-points, spin-polarised): 71 s on 16 vCPUs (AMD EPYC)."]}}